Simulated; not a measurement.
{"formula": "NaLa2AlS5", "space_group": "Cmc2_1", "property": "band gap", "method": {"name": "HSE06, without phonons or spin–orbit coupling, but for the values that name the coupling", "program": "dft", "known_error": "In our tests on 150 semiconductors to which it gave 1 to 4 eV, HSE06 missed the measured gap by 0.3 eV on average, and was up to about 1 eV too narrow in ionic ones."}, "notes": ["Coordinates of k are in the reciprocal axes of the conventional cell."], "structure": {"cell": {"a": 3.963, "b": 17.159, "c": 11.957}, "sites": [["Na", "4a", 0, 0.1993, 0], ["La", "4a", 0, 0.1202, 0.3386], ["La", "4a", 0, 0.1369, 0.7009], ["Al", "4a", 0, 0.4468, 0.5896], ["S", "4a", 0, 0.0314, -0.0051], ["S", "4a", 0, 0.292, 0.3358], ["S", "4a", 0, 0.3262, 0.6649], ["S", "4a", 0, 0.3562, 0.0148], ["S", "4a", 0, 0.4915, 0.2548]], "relaxed_in": "r²SCAN", "starting_structure": "a calculated one from the Alexandria database"}, "values": {"band_gap_eV": 2.19, "gap_type": "indirect", "valence_top_at": "Γ", "conduction_bottom_at": "zone-boundary point k = (0, 1, 0)", "least_direct_gap_eV": 2.31, "least_direct_gap_at": "Γ", "band_gap_with_spin_orbit_eV": 2.19}, "ground_state": {"method": "r²SCAN", "program": "dft", "energy_above_hull_meV_per_atom": 32, "band_gap_eV": 1.73, "magnetic_order": "none"}, "notes_on_the_results": {"notes": ["Spin–orbit coupling doesn't change the gap in r²SCAN on this structure, and so is taken not to change HSE06's."]}, "run_times": {"this_property": ["HSE06 single point with band energies (18 atoms, 24 k-points, bands at 2 k-points): 41 s on 16 vCPUs (Intel Xeon).", "r²SCAN+SOC single point with band energies (18 atoms, 24 k-points, with a search for the band edges over many further k-points): 1.9 min on 16 vCPUs (Intel Xeon).", "Together these used 41 vCPU-minutes.", "Of these, the runs added for a study of the band edges with spin–orbit coupling (methods run: r²SCAN+SOC) used 30 vCPU-minutes.", "A calculation may also rest on runs that weren't added for it."]}}